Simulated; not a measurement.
{"formula": "SrMnSbO6", "space_group": "P312", "property": "magnetocrystalline anisotropy and orbital moments", "method": {"name": "r²SCAN with spin–orbit coupling, by second variation with a local stand-in for r²SCAN's exchange–correlation kernel in the spins' response", "program": "dft", "known_error": "On 20 ferromagnetic metals in our tests, given their measured structures and orders, it had the measured easy direction for 15 and the anisotropy constant within a factor of two for 10, but another order can reverse its sign."}, "notes": ["The finest k-mesh has 3,584 points, with 78 empty bands and a smearing of 0.1 eV.", "The remaining notes are on the crystal's structure and ground state.", "r²SCAN+U can choose the wrong magnetic order, or give one to a crystal that really has none."], "caution": "The crystal's structure or ground state is in some doubt; see the notes after the results.", "values": {"anisotropy_constant_MJ_per_m3": null}, "structure": {"cell": {"a": 5.119, "c": 5.425}, "sites": [["Sr", "1a", 0, 0, 0], ["Mn", "1d", "1/3", "2/3", 0.5], ["Sb", "1f", "2/3", "1/3", 0.5], ["O", "6l", 0.0135, 0.3863, 0.2999]], "relaxed_in": "r²SCAN+U (U = 1.7 eV on Mn)", "starting_structure": "a calculated one from the Alexandria database"}, "ground_state": {"method": "r²SCAN+U", "program": "dft", "energy_above_hull_meV_per_atom": 128, "magnetic_order": "ferromagnetic"}, "notes_on_the_results": {"notes": ["None of the figures below is given as a value, since it is an oxide or a halide that comes out as a metal, which is often false and then spoils the anisotropy.", "Spin–orbit coupling is added to the collinear state by second variation. In r²SCAN the spin moments within atomic spheres are Mn 2.21, O −0.08 μB. This calculation leaves out the U, so its moments and gap differ from the ground state's. The net spin moment gives μ₀M = 0.19 T.", "The easy axis comes out as c. Spins at right angles to it, along [1 −1 0], cost 0.0399 meV per magnetic atom more, so K = 0.052 MJ/m³, to within about 0.004 from the k-points and their smearing.", "Orbital moments within atomic spheres, in second variation, with the spins along c and then along [1 −1 0], and positive where parallel to the atom's spin: Mn −0.021 and −0.021 μB.", "The remaining notes are on the crystal's structure and ground state.", "The Mn ions lie on a symmetry axis and, by a rough count from the net moment, may have their d level partly filled. Uniform strains that split it led to no clearly lower state, but no run started from a Jahn–Teller distortion that alternates from ion to ion. So r²SCAN+U could have missed a gap that needs such a distortion, or an order of the orbitals or charges.", "The crystal comes out as a metal with its U, which suits insulators: a U favours moments, and an order of charges or orbitals that would open a gap can be missed."]}, "run_times": {"this_property": ["r²SCAN single point with force-theorem magnetic anisotropy, 2 runs (9 atoms, 448 k-points, spin-polarised): 53 s and 94 s (3,584-point k-mesh for the non-self-consistent bands) on 16 vCPUs (AMD EPYC).", "pymatgen, Ewald sums of magnetic dipoles: 1 s on 4 vCPUs (Intel Xeon).", "Together these used 39 vCPU-minutes."]}}